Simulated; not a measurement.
{"formula": "NiPdPtCu", "space_group": "P4mm", "property": "electric field gradients and quadrupole couplings", "method": {"name": "r²SCAN", "program": "our DFT code", "known_error": "These runs use our DFT code's usual PAW data, as the ground state did."}, "notes": ["The gradients are for atoms at rest. Vzz is the tensor's principal value of largest size. A coupling is the size of eQVzz/h, for the isotope's tabulated quadrupole moment Q (Stone, IAEA, INDC(NDS)-0833, 2021).", "Spin–orbit coupling is left out, which can move the gradients at and beside Pt. In our tests it moved some heavy elements' by next to nothing, and Bi's in Bi₂Se₃ by over half.", "We haven't compared a gradient at Pt with measurement, so the known error doesn't cover it.", "The gradients are those of the magnetic state, whose order, uneven filling of the orbitals or slight distortion can give a site a gradient or an asymmetry that the structure's symmetry forbids. Where it makes a site's atoms differ, the largest is given. An NQR line leaves out the hyperfine field of that order, which would split it.", "The remaining notes are on the crystal's structure and ground state.", "r²SCAN can give a metal moments that are too large, or that the real one lacks, and can choose the wrong order."], "caution": "Some of these results are doubtful; see the notes after them.", "values": {"sites": {"Ni": {"Vzz_1e21_V_per_m2": 4.35, "asymmetry": 0.0, "isotope": "61Ni", "quadrupole_coupling_size_MHz": 17.0, "highest_NQR_line_MHz": 8.52}, "Pd": {"Vzz_1e21_V_per_m2": 1.95, "asymmetry": 0.0, "isotope": "105Pd", "quadrupole_coupling_size_MHz": 31.2, "highest_NQR_line_MHz": 9.35}, "Pt": {"Vzz_1e21_V_per_m2": 6.54, "asymmetry": 0.0, "Vzz_axis": "along c"}, "Cu": {"Vzz_1e21_V_per_m2": -0.56, "asymmetry": 0.0, "isotope": "63Cu", "quadrupole_coupling_size_MHz": 2.96, "highest_NQR_line_MHz": 1.48}}}, "structure": {"cell": {"a": 2.746, "c": 7.009}, "sites": [["Ni", "1a", 0, 0, 0], ["Pd", "1b", 0.5, 0.5, 0.2461], ["Pt", "1b", 0.5, 0.5, 0.756], ["Cu", "1a", 0, 0, 0.5001]], "relaxed_in": "r²SCAN", "starting_structure": "a calculated one from the Alexandria database"}, "ground_state": {"method": "r²SCAN", "program": "our DFT code", "energy_above_hull_meV_per_atom": 30, "magnetic_order": "ferromagnetic"}, "notes_on_the_results": {"notes": ["By Löwdin's projections in our DFT code, Pt's d orbitals hold 9.08 electrons, and dxy + dx²−y² − (dxz + dyz)/2 − dz² is −0.10, with z along the axis of Vzz. These counts move charge from anions to cations, so they compare only between sites with like neighbours, and to about 0.03 electron. A positive imbalance makes Vzz more positive, but uneven p orbitals, which aren't counted, often outweigh it.", "The gradient at Pd and Pt is what is left of large parts that cancel. In our repeats of gradients over 0.3 × 10²¹ V/m² that passed our other checks, our DFT code's and VASP's sizes differed by over a quarter at 3 of 36 sites of Pd.", "The gradient at Ni is less sure than the known error says. In our repeats of gradients over 0.3 × 10²¹ V/m² that passed our other checks, our DFT code's and VASP's sizes differed by over a quarter at 17 of 48 sites of Ni, against 4% of the sites of most other elements.", "At Ni, Pd and Cu, a coarser mesh of k-points may change the gradient by up to a quarter, or by 0.04 × 10²¹ V/m² where it is small."]}, "run_times": {"this_property": ["Our DFT code, r²SCAN single point with electric field gradients (4 atoms, 18,502 k-points, spin-polarised): 89 s on 16 vCPUs (Intel Xeon).", "Our DFT code, r²SCAN single point with electric field gradients on a coarser k-mesh as a check (4 atoms, 7,056 k-points, spin-polarised): 2.4 min on 4 vCPUs (Intel Xeon).", "Our DFT code, r²SCAN single point (4 atoms, 3,888 k-points, spin-polarised): 2.9 min on 4 vCPUs (AMD EPYC).", "Together these used 45 vCPU-minutes."]}}